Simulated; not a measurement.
{"material": "amorphous Si₆₄Na₂₇P₉ oxide", "nominal_atomic_percent": {"Na": 10.23, "O": 62.12, "P": 3.41, "Si": 24.24}, "how_its_cells_were_made": "The learned potential PET-MAD-S 1.6 cooled 6 melts of about 100 atoms (starting temperature 4000 to 4500 K) at 87 to 99 K/ps, with its pressure corrected to DFT's, to 45% of their starting temperature, and then to 300 K in a few ps. VASP, in r²SCAN+rVV10 without spin, then relaxed each glass's atoms and volume at 0 K. Springs kept the hot anions from pairing. So fast a quench leaves more disorder than a real glass has, and the composition may really crystallise or unmix.", "cell": "Number 3 of 6. One cell's values scatter about the glass's.", "atoms_in_the_cell": {"Na": 10, "O": 63, "P": 4, "Si": 24}, "structure": {"method": "A learned potential's quench, last relaxed in r²SCAN+rVV10 by our DFT code.", "cubic_cell_side_angstrom": 11.272, "positions_angstrom": {"Na": [[0.37, 5.39, 3.47], [7.81, 9.45, 6.11], [3.46, 3.89, 4.66], [10.87, 4.52, 7.09], [5.85, 6.19, 5.86], [5.9, 1.07, 4.99], [10.76, 7.09, 10.69], [5.2, 4.97, 2.27], [7.52, 3.48, 4.24], [10.46, 0.78, 8.1]], "O": [[9.94, 3.34, 0.95], [1.51, 10.57, 3.49], [10.89, 8.97, 4.29], [10.3, 6.26, 1.72], [3.12, 10.56, 5.56], [10.93, 10.04, 1.82], [3.89, 7.6, 11.21], [4.93, 2.95, 8.22], [0.49, 8.47, 6.75], [6.64, 1.55, 10.53], [0.29, 1.3, 1.33], [3.79, 9.56, 8.64], [8.94, 4.87, 5.21], [10.54, 11.05, 10.75], [3.38, 5.18, 0.9], [2.0, 4.1, 10.02], [5.83, 5.78, 10.68], [8.86, 9.03, 10.64], [4.12, 0.06, 10.47], [6.93, 4.7, 8.51], [4.78, 7.16, 8.73], [1.96, 1.54, 10.05], [0.0, 2.79, 8.67], [4.89, 2.91, 2.94], [8.18, 7.17, 6.11], [7.9, 4.1, 10.85], [3.66, 0.78, 7.98], [6.3, 3.87, 6.09], [8.09, 11.19, 0.66], [10.56, 6.65, 5.22], [5.69, 0.68, 1.64], [6.3, 8.34, 10.59], [6.0, 11.12, 8.62], [1.67, 1.51, 4.72], [2.28, 7.42, 8.1], [1.05, 4.03, 5.29], [1.17, 3.82, 1.3], [10.52, 1.96, 5.63], [4.2, 8.23, 6.42], [2.6, 7.41, 2.26], [1.47, 6.3, 0.1], [8.47, 0.09, 9.32], [7.33, 2.11, 8.0], [9.4, 11.1, 6.27], [10.24, 0.19, 3.9], [11.09, 2.93, 3.3], [1.82, 10.78, 0.36], [8.54, 6.88, 3.71], [2.49, 2.91, 7.81], [4.0, 8.71, 3.97], [4.06, 2.17, 5.96], [0.43, 8.73, 9.25], [4.06, 6.03, 4.06], [11.26, 6.44, 8.24], [1.74, 7.34, 4.66], [8.21, 1.42, 4.67], [8.19, 6.58, 10.03], [8.01, 4.9, 2.1], [7.6, 2.4, 1.56], [3.31, 1.67, 1.08], [3.81, 0.56, 3.41], [7.88, 7.4, 1.26], [5.79, 10.15, 5.48]], "P": [[9.49, 0.83, 5.16], [3.8, 2.22, 7.41], [8.98, 6.35, 5.15], [0.71, 7.75, 8.18]], "Si": [[1.95, 4.7, 0.21], [4.44, 1.56, 2.28], [5.16, 7.22, 10.3], [2.55, 0.21, 4.34], [2.86, 6.77, 0.84], [1.48, 2.81, 9.15], [3.71, 8.12, 7.94], [11.24, 2.81, 1.72], [11.21, 10.26, 3.41], [4.42, 10.99, 8.94], [6.97, 1.11, 0.8], [8.81, 6.39, 2.17], [8.39, 3.7, 1.05], [8.98, 10.64, 10.69], [3.18, 7.32, 3.81], [2.8, 0.72, 11.15], [0.35, 7.89, 5.24], [0.5, 2.65, 4.78], [4.38, 9.5, 5.34], [6.43, 3.44, 7.58], [7.1, 0.95, 9.09], [7.8, 7.86, 10.99], [7.22, 5.26, 9.98], [0.28, 11.08, 0.73]]}}, "density": {"method": "The volume that VASP's r²SCAN+rVV10 gave after the learned potential's quench.", "known_error": "It was 4% from the measured density (root mean square) in 45 oxide glasses and dense films.", "g_per_cm3": 2.36}, "thermal_conductivity": {"method": "Calculated by the harmonic theory of Allen and Feldman, in r²SCAN+rVV10 without spin, by our plane-wave PAW DFT code. That relaxed the cell's atoms again at its volume, to 0.003 eV/Å, and found its force constants by perturbation theory, at 500 eV and Γ. They were interpolated to 4×4×4 wavevectors, with the long-ranged forces of the Born charges. A mode's diffusivity sums its couplings to the others by the heat flux, and we gave that sum's delta function a Gaussian's standard deviation of 1.4 meV, which is four spacings of the lower half of the modes. The modes have Bose–Einstein statistics, and the structure is frozen at every temperature. Anharmonicity, the long free paths of sound waves, any electrons' heat and a film's interfaces are left out.", "known_error": "It usually reads low, and it failed its check on films. For about 55 bulk oxide glasses at room temperature, it gave a median 0.8 of the measured value, and 0.65 to 1.1 for eight in ten. About a quarter of those were measured as diffusivities, which we multiplied by our own heat capacities. For 19 oxide and nitride films the median was 0.8 too, but that range was 0.5 to 1.6, and it predicted the changes between one laboratory's films no better than assuming none. In–Zn and In–Ga–Zn oxides read 0.45 to 0.75, and no oxide of Hf or Zr could be checked. Other temperatures are nearly unchecked, and the cold values can be much lower still, as Si₃N₄'s was at 100 K.", "at_300_k_w_per_m_k": 0.722, "along_x_y_and_z_at_300_k_w_per_m_k": [0.719, 0.789, 0.66], "by_temperature_w_per_m_k": {"100 K": 0.395, "150 K": 0.525, "200 K": 0.612, "250 K": 0.675, "300 K": 0.722, "400 K": 0.79, "500 K": 0.834, "600 K": 0.863}}, "dielectric_response": {"method": "Perturbation theory in r²SCAN+rVV10 by our DFT code, on a shifted 2×2×2 mesh, with the ions' part from the harmonic modes at Γ. One soft mode can dominate that part in a cell.", "known_error": "These weren't themselves checked against measurements. In 356 oxide cells both constants were a median 2% above those of a method in VASP, whose static constant erred by about 25% against measured oxides. That one was 1.6 to 1.8 times too high for five of nine films with much La or Zr, and only 0.4 to 0.6 of the four highest measured constants, those of Nb₂O₅, SrTa₂O₆, LaLuO₃ and a bismuth borate.", "electronic_dielectric_constant": 2.2, "static_dielectric_constant": 5.05, "mean_born_charges_e": {"Na": 1.1, "O": -1.56, "P": 3.23, "Si": 3.11}}, "run_times": ["r²SCAN+rVV10 relaxation, perturbation theory with a field and Allen–Feldman sums in our DFT code (101 atoms): 754 s on 16 vCPUs (Intel Xeon)."]}